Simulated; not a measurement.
{"material": "amorphous Ti₀.₇Ta₀.₃O₁.₅₆N₀.₃₉ on 4H-SiC", "family": "amorphous insulators on GaN and silicon carbide", "design": {"channel": "4H-SiC", "host": "Ti", "guest": "Ta", "share": 0.3, "nitrogen": 0.2}, "what": "one cell of amorphous Ti₀.₇Ta₀.₃O₁.₅₆N₀.₃₉", "formula": "Ta11Ti26N15O57", "method": "Quenched from the melt with the learned potential PET-MAD, which also gave the vibrations, and relaxed with its cell in r²SCAN (our DFT code). The gap with vibrations is from one snapshot, so its difference from the gap at rest is noisy. A gap is at Γ. It passes over one filled level for every 20 anions, and up to as many empty ones that are spread over fewer than ten atoms. Our DFT code is version 0.2.0, and VASP is version 6.6.1, in our patched build r10. PET-MAD gives forces in two ways, as the gradient of its energy and by a quicker direct prediction, which needn't agree with it. This cell was quenched with the gradient, and the glasses in the method's own check against measurements with the direct forces. The optical permittivity is from r²SCAN in VASP.", "check_against_measurements": {"summary": "Barriers for holes were compared with 18 photoemission values from three groups, mostly of simple oxides on GaN. A change of insulator within one group's values was 0.63 eV off, against 1.03 eV for predicting no change, but among the metal oxides alone it was hardly better than predicting no change. Barriers for electrons failed the same check (1.6 eV off, no better than no change), and oxynitrides, the interface's own dipole and the other properties are unchecked.", "properties": {"barrier for holes": {"bar": "missed, with an error in a change of 0.63 eV, where 0.5 was allowed and predicting no change gives 1.03", "least_change_taken_as_resolved": "0.65 eV"}}, "failed": {"barrier for electrons": "an error in a change of 1.63 eV, against a bar of 0.50 and 1.60 for predicting no change"}}, "known_limit": "Against 12 measured cases on GaN and SiC, ten of this method's conduction edges were within about 0.8 eV, as often high as low. MgO's was about 3 eV too low, and that of an oxide of Al and Ti 1.5 eV too high. So a change in the barrier for electrons between insulators was no better than predicting none.", "caveats": ["By our own rule, a cell is partly crystallised if its cations' strongest Bragg peak is over half a perfect crystal's. Glassy ones have 0.15 to 0.4 of it, and some lie between.", "The hybrid's gaps of these glasses can miss those of real films by about 2 eV either way. Silica's is 9.9 eV against a measured 8.9 (Afanas'ev and Stesmans, 2000), and MgO's barriers on GaN are 2.3 eV for holes and 0.1 for electrons, against a measured 1.2 and 2.8 (Supardan and colleagues, 2019)."], "quench_ps": 13.8, "partly_crystallised": false, "density_g_cm3": 4.732, "optical_permittivity_zz": 4.947, "gap_ev": {"r2scan": 2.866, "hse06": 3.846, "dielectric_dependent_pbe0": 4.2, "dielectric_dependent_pbe0_with_vibrations": 4.01}, "cations": {"Ta": {"anions_around": 5.818, "median_bond_angstrom": 2.0}, "Ti": {"anions_around": 5.038, "median_bond_angstrom": 1.909}}, "largest_force_left_ev_angstrom": 0.054, "structure_from_learned_potential": {"lattice_angstrom": [[11.552, 0.0, 0.0], [0.0, 11.552, 0.0], [0.0, 0.0, 11.552]], "sites_fractional": [["Ta", 0.1759, 0.1845, 0.6346], ["N", 0.6831, 0.3683, 0.0003], ["N", 0.767, 0.1925, 0.1112], ["Ta", 0.3775, 0.6349, 0.5526], ["O", 0.2604, 0.2552, 0.4978], ["N", 0.7456, 0.8334, 0.5195], ["O", 0.0902, 0.9348, 0.0396], ["O", 0.2203, 0.9905, 0.2011], ["O", 0.0393, 0.2139, 0.5457], ["O", 0.0108, 0.8615, 0.3344], ["O", 0.425, 0.9444, 0.1141], ["O", 0.8612, 0.3309, 0.4455], ["O", 0.0545, 0.4604, 0.5449], ["N", 0.2603, 0.0426, 0.6242], ["O", 0.097, 0.2894, 0.3235], ["Ta", 0.4733, 0.7809, 0.7731], ["Ti", 0.4793, 0.6081, 0.1536], ["O", 0.126, 0.5955, 0.3169], ["Ta", 0.6291, 0.53, 0.6362], ["Ti", 0.3966, 0.3584, 0.5314], ["O", 0.2117, 0.6563, 0.5751], ["Ta", 0.257, 0.299, 0.3265], ["Ti", 0.8015, 0.6876, 0.4813], ["O", 0.1683, 0.2879, 0.0131], ["Ti", 0.2291, 0.9741, 0.7745], ["O", 0.7247, 0.1007, 0.8917], ["O", 0.6618, 0.3655, 0.5717], ["O", 0.3357, 0.4822, 0.6531], ["Ti", 0.6498, 0.5203, 0.9446], ["Ti", 0.3796, 0.9519, 0.5479], ["O", 0.9404, 0.0242, 0.1773], ["O", 0.9224, 0.6383, 0.1625], ["O", 0.7178, 0.5039, 0.2386], ["Ti", 0.4312, 0.3359, 0.7938], ["Ti", 0.9929, 0.706, 0.3162], ["O", 0.1119, 0.7665, 0.1812], ["Ti", 0.842, 0.6238, 0.7809], ["O", 0.8145, 0.7171, 0.3205], ["N", 0.5965, 0.7284, 0.1695], ["N", 0.3191, 0.6288, 0.1467], ["Ti", 0.0702, 0.9282, 0.2027], ["Ta", 0.5701, 0.8637, 0.0752], ["O", 0.5127, 0.5467, 0.0125], ["O", 0.3254, 0.4309, 0.8965], ["Ta", 0.8563, 0.0691, 0.0496], ["Ti", 0.5275, 0.2034, 0.2734], ["Ti", 0.2366, 0.4224, 0.0397], ["Ti", 0.9582, 0.5452, 0.0317], ["O", 0.7954, 0.581, 0.6289], ["Ti", 0.2721, 0.5657, 0.2978], ["N", 0.0665, 0.0998, 0.7471], ["O", 0.3793, 0.914, 0.7791], ["Ti", 0.7656, 0.3555, 0.1482], ["Ti", 0.7535, 0.6464, 0.1887], ["Ti", 0.9905, 0.8128, 0.8533], ["O", 0.8102, 0.7707, 0.8508], ["Ti", 0.0644, 0.6121, 0.6004], ["O", 0.5277, 0.9954, 0.5493], ["N", 0.1243, 0.5324, 0.0275], ["O", 0.492, 0.4955, 0.5143], ["O", 0.3544, 0.6727, 0.8083], ["O", 0.2932, 0.4423, 0.4133], ["N", 0.5665, 0.8109, 0.9188], ["O", 0.678, 0.5662, 0.4579], ["O", 0.1211, 0.5451, 0.7553], ["N", 0.7132, 0.9428, 0.0438], ["O", 0.3807, 0.8011, 0.5939], ["N", 0.2391, 0.063, 0.9148], ["O", 0.5285, 0.2, 0.1113], ["O", 0.7514, 0.6033, 0.0275], ["O", 0.6797, 0.5863, 0.7998], ["Ti", 0.6022, 0.4467, 0.3707], ["N", 0.96, 0.1645, 0.9427], ["O", 0.505, 0.2301, 0.8794], ["Ti", 0.1307, 0.1834, 0.8967], ["O", 0.9052, 0.4121, 0.1058], ["O", 0.4832, 0.3069, 0.4065], ["O", 0.367, 0.6616, 0.3949], ["O", 0.8017, 0.9892, 0.7172], ["O", 0.6597, 0.311, 0.2877], ["O", 0.6147, 0.8924, 0.7304], ["O", 0.0269, 0.7172, 0.9634], ["O", 0.5374, 0.0529, 0.2951], ["O", 0.7354, 0.1128, 0.5212], ["O", 0.2729, 0.4088, 0.2005], ["O", 0.1224, 0.8628, 0.7852], ["O", 0.4231, 0.2644, 0.653], ["Ta", 0.6321, 0.2117, 0.9879], ["Ti", 0.775, 0.2593, 0.5598], ["O", 0.5459, 0.4339, 0.7633], ["N", 0.9665, 0.6716, 0.477], ["O", 0.897, 0.9547, 0.9015], ["N", 0.354, 0.1762, 0.269], ["Ti", 0.0146, 0.3398, 0.4573], ["O", 0.9022, 0.522, 0.8783], ["Ti", 0.1833, 0.694, 0.0646], ["Ta", 0.6883, 0.9642, 0.587], ["Ti", 0.2457, 0.9529, 0.0368], ["Ta", 0.7213, 0.9093, 0.8669], ["N", 0.5275, 0.6639, 0.6494], ["O", 0.3424, 0.9442, 0.3976], ["O", 0.9707, 0.7045, 0.7212], ["O", 0.2686, 0.8047, 0.9886], ["Ta", 0.9073, 0.1109, 0.7917], ["O", 0.2121, 0.2702, 0.7702], ["O", 0.8456, 0.2349, 0.7021], ["Ti", 0.2651, 0.5389, 0.7857], ["Ti", 0.3778, 0.0149, 0.2634], ["O", 0.4932, 0.503, 0.2722]]}, "structure_after_r2scan": {"lattice_angstrom": [[11.145, 0.157, -0.058], [0.157, 11.743, -0.263], [-0.058, -0.263, 11.689]], "sites_fractional": [["Ta", 0.2142, 0.197, 0.6341], ["N", 0.672, 0.3558, 0.9936], ["N", 0.7777, 0.1857, 0.0865], ["Ta", 0.3811, 0.6325, 0.5566], ["O", 0.2718, 0.2582, 0.4812], ["N", 0.7382, 0.8212, 0.5142], ["O", 0.057, 0.9676, 0.0627], ["O", 0.2104, 0.0016, 0.2167], ["O", 0.0638, 0.2199, 0.5551], ["O", 0.0073, 0.8674, 0.3554], ["O", 0.4222, 0.9466, 0.1222], ["O", 0.852, 0.3075, 0.4619], ["O", 0.0499, 0.4593, 0.528], ["N", 0.2708, 0.0447, 0.624], ["O", 0.0885, 0.2874, 0.3201], ["Ta", 0.4698, 0.7846, 0.7737], ["Ti", 0.4808, 0.6158, 0.1493], ["O", 0.1292, 0.609, 0.3099], ["Ta", 0.6351, 0.5199, 0.6387], ["Ti", 0.4037, 0.3605, 0.5238], ["O", 0.212, 0.6533, 0.5934], ["Ta", 0.2522, 0.3074, 0.3165], ["Ti", 0.799, 0.6768, 0.4801], ["O", 0.171, 0.307, 0.0127], ["Ti", 0.2241, 0.9867, 0.7767], ["O", 0.6924, 0.0814, 0.8712], ["O", 0.6553, 0.3539, 0.5986], ["O", 0.3395, 0.4799, 0.6502], ["Ti", 0.6382, 0.5007, 0.9346], ["Ti", 0.3824, 0.9449, 0.545], ["O", 0.9201, 0.0357, 0.2138], ["O", 0.9231, 0.6406, 0.1538], ["O", 0.7122, 0.5064, 0.2297], ["Ti", 0.4155, 0.3383, 0.7939], ["Ti", 0.9907, 0.7134, 0.3198], ["O", 0.0921, 0.7869, 0.1824], ["Ti", 0.8473, 0.6186, 0.7844], ["O", 0.8128, 0.7051, 0.3217], ["N", 0.6017, 0.7351, 0.1593], ["N", 0.3171, 0.6425, 0.1494], ["Ti", 0.0563, 0.9426, 0.2325], ["Ta", 0.5763, 0.8723, 0.0771], ["O", 0.5049, 0.5462, 0.0099], ["O", 0.3179, 0.4508, 0.8894], ["Ta", 0.88, 0.0515, 0.0581], ["Ti", 0.5316, 0.202, 0.2649], ["Ti", 0.2389, 0.44, 0.0372], ["Ti", 0.9478, 0.5312, 0.0321], ["O", 0.8019, 0.5778, 0.629], ["Ti", 0.2808, 0.5698, 0.2962], ["N", 0.0876, 0.1164, 0.7459], ["O", 0.3766, 0.9192, 0.7856], ["Ti", 0.7666, 0.3427, 0.1308], ["Ti", 0.7544, 0.6415, 0.1804], ["Ti", 0.9893, 0.8122, 0.8397], ["O", 0.8121, 0.7665, 0.852], ["Ti", 0.0596, 0.6057, 0.5971], ["O", 0.5295, 0.9963, 0.5578], ["N", 0.1199, 0.5456, 0.0315], ["O", 0.4956, 0.4967, 0.509], ["O", 0.347, 0.6834, 0.8076], ["O", 0.2959, 0.4444, 0.4103], ["N", 0.5645, 0.8217, 0.9209], ["O", 0.691, 0.5436, 0.4561], ["O", 0.1104, 0.5303, 0.7434], ["N", 0.7268, 0.9439, 0.0464], ["O", 0.3866, 0.7998, 0.6002], ["N", 0.2319, 0.0635, 0.9291], ["O", 0.5314, 0.1753, 0.1033], ["O", 0.7525, 0.5796, 0.021], ["O", 0.6885, 0.5705, 0.7994], ["Ti", 0.6035, 0.4493, 0.3531], ["N", 0.9681, 0.1563, 0.9398], ["O", 0.486, 0.2357, 0.8814], ["Ti", 0.1358, 0.1935, 0.9027], ["O", 0.9129, 0.4022, 0.1021], ["O", 0.5026, 0.312, 0.4005], ["O", 0.365, 0.665, 0.4038], ["O", 0.8189, 0.9705, 0.7147], ["O", 0.6618, 0.3134, 0.2625], ["O", 0.6176, 0.8806, 0.727], ["O", 0.0418, 0.7332, 0.9501], ["O", 0.5441, 0.0577, 0.2984], ["O", 0.7388, 0.0985, 0.5293], ["O", 0.2706, 0.4173, 0.1988], ["O", 0.1166, 0.878, 0.7746], ["O", 0.4032, 0.263, 0.6458], ["Ta", 0.6248, 0.1974, 0.9776], ["Ti", 0.7707, 0.2428, 0.5758], ["O", 0.5398, 0.4332, 0.777], ["N", 0.969, 0.6742, 0.4756], ["O", 0.8991, 0.9558, 0.9012], ["N", 0.3563, 0.1826, 0.262], ["Ti", 0.0111, 0.3266, 0.4618], ["O", 0.9165, 0.5181, 0.8735], ["Ti", 0.1699, 0.7068, 0.0703], ["Ta", 0.6945, 0.9538, 0.5914], ["Ti", 0.2254, 0.965, 0.0503], ["Ta", 0.7202, 0.9105, 0.865], ["N", 0.5307, 0.6556, 0.6554], ["O", 0.3491, 0.9435, 0.3945], ["O", 0.9723, 0.7025, 0.7154], ["O", 0.2521, 0.8206, 0.002], ["Ta", 0.9248, 0.099, 0.7895], ["O", 0.2349, 0.2711, 0.7841], ["O", 0.8485, 0.221, 0.7128], ["Ti", 0.2589, 0.5486, 0.7754], ["Ti", 0.3802, 0.0188, 0.2675], ["O", 0.4834, 0.5158, 0.2685]]}, "run_times": ["r²SCAN and HSE06 on the channel's crystal in our DFT code (8 atoms): 8 s on 16 vCPUs (Intel Xeon).", "melt and quench of the insulator on the channel with PET-MAD, 10 runs (277 atoms): 812 to 1,460 s each on 16 vCPUs (AMD EPYC, Intel Xeon).", "r²SCAN relaxation of the stack in our DFT code, 10 runs (373 atoms): 227 to 1,441 s each on 16 vCPUs (AMD EPYC, Intel Xeon).", "melt, quench and vibrations of the glass with PET-MAD, on its energy's gradient, 6 runs (109 atoms): 3,675 to 4,419 s each on 4 vCPUs (AMD EPYC).", "r²SCAN relaxation of the glass in our DFT code, 6 runs (109 atoms): 153 to 516 s each on 16 vCPUs (AMD EPYC, Intel Xeon).", "levels of the glass in our DFT code, once with HSE06 and twice with dielectric-dependent PBE0, 6 runs (109 atoms): 297 to 868 s each on 16 vCPUs (AMD EPYC, Intel Xeon)."]}